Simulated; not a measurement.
{"formula": "Zr2CoRu", "space_group": "P4/mmm", "property": "relaxed structure and formation energy", "method": {"name": "r²SCAN", "program": "dft", "known_error": "On magnetic metals in our tests, it missed measured formation enthalpies by 0.08 eV per atom and volumes by 2% on average. Its competing phases and elements may have used any of our builds. Put on one zero, their energies agreed within 0.13 meV per atom in nine of ten, but about one magnetic run in fifty ended in another state."}, "notes": ["A learned potential took the relaxation's first steps, and DFT finished it. No distortion of lower symmetry was looked for, except any that an order of spins or orbitals brings, so the crystal may be unstable against one.", "The hull is built from a list of measured and predicted phases of these elements, in the same method. Most of those were relaxed by a learned potential and then loosely by DFT, which in a few left the potential's cell as it was.", "In our tests the cohesive energies of 22 transition metals missed by 0.4 eV per atom on average, and a compound carries its elements' errors in proportion.", "The states at the Fermi level are averaged over about 0.1 eV.", "The formation energy is relative to ω-Zr (lower in r²SCAN than its usual form), ferromagnetic fcc Co (lower in r²SCAN than its usual form) and hcp Ru.", "r²SCAN puts the magnetic metals Cr, Fe and Co too low in energy beside many of their compounds, so one that has been made can seem unstable, most of all where that element is among its competing phases. In our tests, the formation energies of CoSb, Co₂P, Zr₂Co, HfCo₂, FeGe, FeSi and Cr₃Si lay about 0.1 to 0.2 eV per atom above measured ones, but those of Pt's alloys with Cr or Fe (CrPt₃, FePt, FePt₃ and Fe₃Pt) lay about as far below.", "r²SCAN can give a metal moments that are too large, or that the real one lacks, and can choose the wrong order."], "structure": {"cell": {"a": 3.235, "c": 6.475}, "sites": [["Zr", "2g", 0, 0, 0.2465], ["Co", "1c", 0.5, 0.5, 0], ["Ru", "1d", 0.5, 0.5, 0.5]], "relaxed_in": "r²SCAN", "before_relaxation": {"source": "a calculated one from the Alexandria database", "space_group": "P4/mmm", "cell": {"a": 3.242, "c": 6.452}, "sites": [["Zr", "2g", 0, 0, 0.2439], ["Co", "1c", 0.5, 0.5, 0], ["Ru", "1d", 0.5, 0.5, 0.5]]}}, "values": {"formation_energy_eV_per_atom": -0.508, "energy_above_hull_meV_per_atom": 11, "cohesive_energy_eV_per_atom": 6.11, "band_gap_eV": 0.0, "states_at_fermi_level_per_eV_per_atom": 0.46, "unenhanced_sommerfeld_coefficient_mJ_per_K2_per_mol_of_atoms": 1.09, "density_g_per_cm3": 8.39, "volume_Å3_per_atom": 16.94, "magnetic_order": "ferromagnetic", "kind_of_order_is_decided_in_this_method": true, "net_moment_μB_per_formula_unit": 1.1, "dimensions_of_bonding": 3, "is_polar": false, "nearest_neighbours_Å": {"Zr–Co": 2.79, "Zr–Ru": 2.82}, "neighbours": {"Zr": "4 Co at 2.79 Å, 4 Ru at 2.82 Å and 6 Zr (1 at 3.19, 4 at 3.24 and 1 at 3.28 Å)", "Co": "8 Zr at 2.79 Å, 4 Co at 3.24 Å and 2 Ru at 3.24 Å", "Ru": "8 Zr at 2.82 Å, 4 Ru at 3.24 Å and 2 Co at 3.24 Å"}, "lowest_mixture_of_other_formulas": [{"formula": "ZrCo", "space_group": "Pm-3m", "share_of_atoms": 0.5, "formation_energy_eV_per_atom": -0.318, "structure_is_from": "the Materials Project"}, {"formula": "ZrRu", "space_group": "Pm-3m", "share_of_atoms": 0.5, "formation_energy_eV_per_atom": -0.72, "structure_is_from": "the Materials Project"}], "energy_above_that_mixture_meV_per_atom": 11}, "notes_on_the_results": {"notes": ["Another structure of this formula, one built by analogy with a form of Zr₂CoOs, in space group Fm-3m, lies 14 meV per atom above the crystal."]}, "run_times": {"relaxation_and_ground_state": ["The learned potential PET-OMat, first guess at the structure, which DFT may not use (4 atoms): 8 s on 4 vCPUs (Intel Xeon).", "r²SCAN single point, 12 runs: from 5 s (4 atoms, 648 k-points, light settings) to 28 s (8 atoms, 676 k-points, spin-polarised) on 4 vCPUs (AMD EPYC), summing to 2.7 min.", "r²SCAN single point, 3 runs (16 atoms, spin-polarised): from 17 s (180 k-points, light settings) to 59 s (864 k-points) on 16 vCPUs (AMD EPYC), summing to 1.7 min.", "r²SCAN relaxation (4 atoms, 512 k-points, spin-polarised, 6 steps): 18 s on 4 vCPUs (AMD EPYC).", "r²SCAN relaxation, 6 runs (spin-polarised): from 11 s (8 atoms, 256 k-points, 5 steps) to 1.9 min (16 atoms, 864 k-points, 4 steps) on 16 vCPUs (AMD EPYC), summing to 3.6 min.", "r²SCAN single point with band energies (4 atoms, 3,456 k-points, bands at 269 k-points, spin-polarised): 16 s on 16 vCPUs (AMD EPYC).", "Together these used 1.7 vCPU-hours."]}}